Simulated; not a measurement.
{"formula": "Tl3YSb2S6", "space_group": "C2/m", "property": "effective masses", "method": {"name": "r²SCAN+rVV10 without spin–orbit coupling or phonons, as the bare bands' conductivity masses, averaged over each edge's carriers at 300 K", "program": "The DFT code and BoltzTraP2 26.3.1", "known_error": "Without spin–orbit coupling, masses in compounds of Tl, Pb, Bi, Po or At can be far off, and in our tests on two lead chalcogenides were about four times the measured ones or more."}, "notes": ["A carrier's mass is the harmonic mean over directions.", "The distance to the next band is the least at one k-point, among the states within 0.1 eV of the edge.", "Spin–orbit coupling on its heavy atoms can change the masses markedly.", "Coordinates of k are in the reciprocal axes of the conventional cell.", "The remaining notes are on the crystal's structure and ground state.", "Without spin–orbit coupling, a narrow gap in r²SCAN+rVV10 of a compound of Sb, Te, Hg or Tl can be too wide as well as too narrow.", "With spin–orbit coupling a gap in r²SCAN+rVV10 is usually too narrow, so it needn't be nearer the real one than the gap without."], "structure": {"cell": {"a": 6.939, "b": 12.02, "c": 7.719, "beta": 107.4}, "sites": [["Tl", "2a", 0, 0, 0], ["Tl", "4g", 0, 0.3343, 0], ["Y", "2d", 0, 0.5, 0.5], ["Sb", "4h", 0, 0.1665, 0.5], ["S", "4i", 0.2346, 0, 0.7018], ["S", "8j", 0.2337, 0.3339, 0.7035]], "relaxed_in": "r²SCAN+rVV10", "starting_structure": "a calculated one from the Alexandria database"}, "values": {"electron_mass_mₑ": 0.24, "electron_masses_by_direction_mₑ": {"along [10−1]": 0.14, "at 7° from [101]": 0.35, "along b": 0.37}, "electron_density_of_states_mass_mₑ": 0.28, "effective_density_of_conduction_states_at_300_K_per_cm3": 3.7e+18, "conduction_bottom_at": "zone-boundary point k = (0, 1, 0)", "distance_to_the_next_conduction_band_eV": 0.98, "hole_mass_mₑ": 0.82, "hole_masses_by_direction_mₑ": {"at 8° from a": 0.56, "at 8° from the normal to the ab plane": 1.0, "along b": 1.1}, "hole_density_of_states_mass_mₑ": 2.2, "effective_density_of_valence_states_at_300_K_per_cm3": 8.4e+19, "valence_top_at": "near k = (0, 0.67, 0)", "distance_to_the_next_valence_band_eV": 0.05}, "ground_state": {"method": "r²SCAN+rVV10", "program": "dft", "energy_above_hull_meV_per_atom": 26, "magnetic_order": "none"}, "run_times": {"this_property": ["r²SCAN+rVV10 single point with band energies, 6 runs (12 atoms, 40 k-points): from 6 s (bands at 140 k-points) to 20 s (bands at 320 k-points) on 16 vCPUs, summing to 66 s.", "r²SCAN+rVV10 single point with band energies (12 atoms, 40 k-points, bands at 1 k-point): 14 s on 4 vCPUs (Intel Xeon).", "BoltzTraP2, band interpolation and Boltzmann transport (12 atoms, 3 bands, 711 irreducible k-points): 25 s on 4 vCPUs (Intel Xeon).", "Together these used 20 vCPU-minutes."]}}